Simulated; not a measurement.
{"formula": "Al2O3", "space_group": "R-3c", "property": "point defect", "of": {"defect": "Rh on Al's site"}, "method": {"name": "HSE06 supercell at one k-point, with the atoms relaxed from where r²SCAN left them after a search in PBEsol, and corrected for its size, with r²SCAN's changes of energy in a larger supercell of 190 atoms", "program": "VASP 6.6.1, with our DFT code for the band gap and the permittivities, and pydefect 0.10.1 for the correction", "known_error": "Twelve levels of V to Ni in five semiconductors, none an oxide or halide, lay 0.2 eV too near the valence band on average and up to 0.75; those tests had no larger supercell, no relaxation in the hybrid and no 4d or 5d guest. This method failed a later check on impurities of many sorts, though it would have passed without the cases in Ge. It missed 11 of 52 measured levels, and we allowed at most a fifth. With each missed one put at a band edge, it was off by 17% of the gap on average, and a guess of mid-gap by 24%. That leaves out 54 more, which it hadn't settled or hadn't been run for. Of the 33 in hosts other than Ge it missed 2, and was off by 9%, against that guess's 24%."}, "notes": ["Charges from +4 to −4 were calculated, in a supercell of 80 atoms whose images lie 9.5 Å apart. There, at one mean-value k-point, away from Γ, VASP relaxed 50 defect structures with PBEsol, and then, with r²SCAN, the best at each charge that the defect held. A relaxation stops, often at its first step in the second functional, once it is predicted to gain under 4 meV more in the first or 8 meV in the second, and that gain is counted. One that runs out of steps may have up to 50 meV left. The size correction (after Kumagai and Oba) uses a static permittivity of 9.3 to 11.3 by axis.", "Each charge's spin was chosen at a k-point that splits degenerate levels, and in PBEsol unless another came close there, so a higher one may be the true one. An electron that might trap itself beside it wasn't sought. Only the nearest neighbours are listed, so longer bonds may be left out.", "The remaining notes are on the crystal's structure and ground state.", "The gap in r²SCAN is typically 20 to 30% too narrow, by our tests."], "caution": "Some of these results are doubtful; see the notes after them.", "structure": {"cell": {"a": 4.759, "c": 12.995}, "sites": [["Al", "12c", 0, 0, 0.1481], ["O", "18e", 0.3064, 0, 0.25]], "relaxed_in": "r²SCAN", "starting_structure": "a measured one from the Crystallography Open Database"}, "values": {"host_band_gap_eV": 8.09, "stable_charges": [2, 1, 0, -1, -2, -4], "transition_levels": [{"charges": "+2/+1", "above_valence_band_eV": 0.3, "below_conduction_band_eV": 7.79}, {"charges": "+1/0", "above_valence_band_eV": 1.55, "below_conduction_band_eV": 6.55}, {"charges": "0/-1", "above_valence_band_eV": 5.38, "below_conduction_band_eV": 2.72}, {"charges": "-1/-2", "above_valence_band_eV": 6.22, "below_conduction_band_eV": 1.87}, {"charges": "-2/-4", "above_valence_band_eV": 7.76, "below_conduction_band_eV": 0.34}], "capture_of_a_carrier": {"charge_before": -1, "captures": "hole", "zero_phonon_line_eV": 5.38, "relaxation_energy_eV": 1.52, "mean_phonon_energy_meV": 79, "huang_rhys_factor": 19.3, "classical_barrier_to_nonradiative_capture_eV": 2.44, "emission_peak_if_radiative_eV": 3.86, "emission_width_at_300_K_eV": 0.86}}, "ground_state": {"method": "r²SCAN", "program": "our DFT code", "energy_above_hull_meV_per_atom": 0, "magnetic_order": "none"}, "notes_on_the_results": {"notes": ["VASP then relaxed the perfect cell and ten of the defect's structures in HSE06, on the same lattice. The perfect cell's atoms hardly moved. The valence-band top is the perfect cell's highest level, moved by r²SCAN's step from its k-point to the true top, and the gap of 8.1 eV is HSE06's by our DFT code.", "With r²SCAN, VASP also relaxed the states that are stable or nearly so in a larger supercell, of 190 atoms whose images lie 12.7 Å apart, and corrected them likewise. That changed their energies by −0.06 eV at +3, +0.01 eV at +2, 0.00 eV at +1, −0.02 eV at 0, −0.08 eV at −1, −0.26 eV at −2, −0.40 eV at −3 and −0.22 eV at −4. HSE06 wasn't run in that cell, and its energies at those charges are given the same changes. A still larger cell might move a level by up to as much again, either way.", "As the Fermi level rises through the gap, the defect's charge goes from +2 to +1, then 0, then −1, then −2, then −4. (+2/+1) lies 0.30 eV above the valence-band top and 7.79 eV below the conduction-band bottom. (+1/0) lies 1.55 eV above the valence-band top and 6.55 eV below the conduction-band bottom. (0/−1) lies 5.38 eV above the valence-band top and 2.72 eV below the conduction-band bottom. (−1/−2) lies 6.22 eV above the valence-band top and 1.87 eV below the conduction-band bottom. (−2/−4) lies 7.76 eV above the valence-band top and 0.34 eV below the conduction-band bottom. It takes more than one electron at once (negative U), and there the charge −3 lies 0.35 eV higher.", "Counting from the valence-band top, the study from r²SCAN's energies, in the same gap, has (+3/+2) at 0.23 eV; (+2/+1) at 0.85 eV; (+1/0) at 1.94 eV; (0/−1) at 5.58 eV; (−1/−2) at 6.34 eV; (−2/−4) at 7.80 eV.", "At a charge of 0, it has 6 O at 2.00 Å, where Al had 6 O at 1.86 to 1.97 Å. At a charge of −1, with one unpaired electron and 80% of the atoms' spin on one Rh, it has 6 O at 2.02 to 2.21 Å, where Al had 6 O at 1.86 to 1.97 Å. At a charge of +1, with one unpaired electron and 77% of the atoms' spin on one Rh, it has 6 O at 1.93 to 1.99 Å, where Al had 6 O at 1.86 to 1.97 Å. At a charge of −2, with two unpaired electrons and 84% of the atoms' spin on one Rh, it has 6 O at 2.12 to 2.26 Å, where Al had 6 O at 1.86 to 1.97 Å. At a charge of +2, with two unpaired electrons and 61% of the atoms' spin on one Rh, it has 6 O at 1.89 to 1.96 Å, where Al had 6 O at 1.86 to 1.97 Å.", "The defect's own relaxation in HSE06 gained 0.16 eV at +4, 0.09 eV at +3, 0.06 eV at +2, 0.04 eV at +1, 0.03 eV at 0, 0.02 eV at −1, 0.01 eV at −2, 0.02 eV at −3 and 0.01 eV at −4.", "At a charge of −1 the defect can capture a hole from the valence-band top, which frees 5.38 eV. The atoms then move, by 1.4 amu^½ Å in mass-weighted distance, and give 1.52 eV to phonons, so the emission peaks at 3.86 eV. Of that relaxation, 0.50 eV is the correction for the cell's size, mostly for the ions' polarisation beyond it. The motion and its forces are only those within the cell. By the forces that set off that motion, the phonons' mean energy is 79 meV, and so the Huang–Rhys factor is 19. That makes the band 0.82 eV wide at half its height in the cold, and 0.86 eV at 300 K. The two states' parabolas cross 2.4 eV up, which is the classical barrier to capture without light. Any error in HSE06's gap passes into these energies. Stiff modes rule the phonons' mean energy, so the Huang–Rhys factor is a lower bound. This isn't the light of a transition within Rh's own d or f shells, which wasn't calculated. In our one test, HSE06 put the emission of C in GaN 0.6 eV too low.", "At a charge of +2 at least one starting structure didn't settle, or rearranged the whole cell, and is left out. Where Rh has a partly filled d or f shell, its levels are less sure, since its starting structures and spins come from semilocal functionals, and a hybrid too can misplace such a shell. That near the valence-band top, and at so high a charge, (+2/+1) may not lie in the gap at all, given the error of the correction for the cell's size.", "In the study in r²SCAN, the last hole at a charge of +2 is bound hardly more deeply, if at all, than one that traps itself in the perfect crystal, which gains 0.81 eV with its self-interaction avoided. So it may belong or pass to the host, and that charge may not be stable. HSE06 often makes so wide a gap too narrow, by a few tenths of an eV or, in the widest, by over 2 eV, so levels may lie further from one edge or both than is given, and one just inside the true gap may be missed.", "The functionals r²SCAN, HSE06 and DD-RSH-CAM agree that this defect can turn positive (a donor level) or negative (an acceptor level), but not on its charges: in r²SCAN it is stable at a charge of +3, +2, +1, 0, −1, −2 and −4; in HSE06 at +2, +1, 0, −1, −2 and −4; in DD-RSH-CAM at +4, +3, +2, +1, 0, −1, −2 and −4. A level counts here however deep it is, and needn't dope the crystal. Further charges may be stable in r²SCAN and DD-RSH-CAM. Of the levels that can be compared, (+2/+1) differs most: r²SCAN, HSE06 and DD-RSH-CAM put it 11%, 4% and 10% of the way up their gaps, and differ by 7% of the gap. These results aren't independent: each hybrid starts from r²SCAN's structures and spins and tries no other charge, and r²SCAN takes HSE06's band edges.", "Across a series of dopants on Al's site in this crystal, r²SCAN, HSE06 and DD-RSH-CAM agree on the trend of the levels that all three give as values. Among 5 dopants, 13 pairs of those levels have the same charges and lie at least 5% of the gap apart in some functional, and all three put 13 of these pairs in the same order. That leaves out any level that one of them doesn't settle, on which they may agree less. On whether a dopant can turn positive, negative, both or neither anywhere in the gap, they agree for 6 of the 6 whose stable charges all three give."]}, "run_times": {"this_property": ["Our DFT code, r²SCAN single point (10 atoms, 100 k-points): 6 s on 4 vCPUs (Intel Xeon).", "Our DFT code, HSE06 single point with band energies (10 atoms, 4×4×4 k-mesh, bands at 1 k-point): 9 s on 16 vCPUs (AMD EPYC).", "Our DFT code, r²SCAN single point with band energies (10 atoms, 6×6×6 k-mesh, bands at 4 k-points): 5 s on 4 vCPUs (Intel Xeon).", "Our DFT code, r²SCAN DFPT Γ-point phonons, permittivity and Born charges with their ground state (10 atoms, 100 k-points, further k-points of its own for the field's response): 9 s on 16 vCPUs (AMD EPYC).", "pydefect, finite-size charge corrections, 72 runs: 1 to 3 s each on 4 vCPUs, summing to 2.5 min.", "Its runs, timed or not, include those on the perfect crystal, and the semilocal search for the defect's structures."]}}